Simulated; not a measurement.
{"formula": "K3AlP2", "space_group": "P-1", "property": "point defect", "of": {"defect": "Si on Al's site", "site": ["Al", "2i", 0.3434, 0.6114, 0.9904]}, "method": {"name": "HSE06 supercell at one k-point, with the atoms held where r²SCAN+rVV10 left them after a search in PBEsol, and corrected for its size", "program": "VASP 6.6.1, with our DFT code for the band gap and the permittivities, and pydefect 0.10.1 for the correction"}, "notes": ["Charges from +1 to −1 were calculated, in a supercell of 96 atoms whose images lie 12.3 Å apart. There, at one mean-value k-point, away from Γ, VASP relaxed 13 defect structures with PBEsol, and then, with r²SCAN+rVV10, the best at each charge that the defect held. A relaxation stops, often at its first step in the second functional, once it is predicted to gain under 4 meV more in the first or 8 meV in the second, and that gain is counted. One that runs out of steps may have up to 50 meV left. The size correction (after Kumagai and Oba) uses a static permittivity of 8.7 to 13.0 by axis. Of three sites it is on the one that is lowest at a charge of +1, by 0.05 and 0.53 eV in PBEsol. Its other charges were started only there, and on another site its levels may differ. Of the four sites that Al has, only three were calculated.", "Only the nearest neighbours are listed, so longer bonds may be left out."], "caution": "Some of these results are doubtful; see the notes after them.", "structure": {"cell": {"a": 8.789, "b": 11.744, "c": 15.141, "alpha": 72.58, "beta": 73.25, "gamma": 71.86}, "sites": [["K", "2i", 0.0134, 0.3792, 0.0851], ["K", "2i", 0.0092, 0.425, 0.6597], ["K", "2i", 0.0367, 0.0813, 0.2432], ["K", "2i", 0.1552, 0.0842, 0.807], ["K", "2i", 0.1785, 0.9197, 0.4719], ["K", "2i", 0.2809, 0.2485, 0.8818], ["K", "2i", 0.31, 0.7624, 0.1821], ["K", "2i", 0.3222, 0.398, 0.194], ["K", "2i", 0.326, 0.6217, 0.482], ["K", "2i", 0.3371, 0.573, 0.7448], ["K", "2i", 0.4642, 0.9004, 0.6504], ["K", "2i", 0.4796, 0.1075, 0.0874], ["Al", "2i", 0.0927, 0.8574, 0.9912], ["Al", "2i", 0.1399, 0.2669, 0.4462], ["Al", "2i", 0.3434, 0.6114, 0.9904], ["Al", "2i", 0.3491, 0.2213, 0.5748], ["P", "2i", 0.0126, 0.7072, 0.6568], ["P", "2i", 0.0911, 0.6615, 0.1056], ["P", "2i", 0.1363, 0.1286, 0.5918], ["P", "2i", 0.1722, 0.0128, 0.0377], ["P", "2i", 0.2805, 0.7803, 0.8576], ["P", "2i", 0.3422, 0.3688, 0.4307], ["P", "2i", 0.406, 0.4092, 0.9604], ["P", "2i", 0.4954, 0.828, 0.318]], "relaxed_in": "r²SCAN+rVV10", "starting_structure": "a measured one from the Crystallography Open Database"}, "values": {"host_band_gap_eV": 1.41, "stable_charges": [1, 0], "further_charges_may_be_stable": true, "transition_levels": [{"charges": "+1/0", "above_valence_band_eV": 1.32, "below_conduction_band_eV": 0.08}]}, "ground_state": {"method": "r²SCAN+rVV10", "program": "our DFT code", "energy_above_hull_meV_per_atom": 0, "magnetic_order": "none"}, "notes_on_the_results": {"notes": ["VASP then ran HSE06 on three of the defect's structures and on the perfect cell, with the atoms held. Those are the states that were stable in r²SCAN or might become so, and the hybrid hasn't tested any other charge. The valence-band top is the perfect cell's highest level, moved by r²SCAN's step from its k-point to the true top, and the gap of 1.4 eV is HSE06's by our DFT code.", "As the Fermi level rises through the gap, the defect's charge goes from +1 to 0. (+1/0) lies 1.32 eV above the valence-band top and 0.08 eV below the conduction-band bottom. No negative state was found to be stable in the gap (though the crossing (0/−1) lies only 0.06 eV inside the conduction band).", "Counting from the valence-band top, the study from r²SCAN+rVV10's energies, in the same gap, has (+1/0) at 1.27 eV.", "At a charge of +1, it has 4 P at 2.29 Å, where Al had 4 P at 2.42 to 2.44 Å. At a charge of 0, with one unpaired electron and 50% of the atoms' spin on four K and one Al, it has 4 P at 2.29 Å, where Al had 4 P at 2.42 to 2.44 Å.", "At a charge of −1 at least one starting structure didn't settle, or rearranged the whole cell, and is left out. At a charge of −1 the extra electrons spread widely from each of the search's usual starting structures that settled in PBEsol, whose conduction band lies too low. So four distorted starting structures were relaxed again at a k-point where that band lies 0.33 eV higher. None gave a settled structure with those electrons localised in the gap. A DX centre isn't ruled out.", "The remaining notes are on the crystal's structure and ground state.", "An estimate puts this formula's other structure higher. It rests on a stored DFT result in our DFT code's r²SCAN, shifted by a fit to the scale of our DFT code's r²SCAN+rVV10. Only the shift depends on a structure that a learned potential relaxed.", "At its size, the gap in r²SCAN+rVV10 is typically 20 to 40% too narrow, by our tests, and can be under half the real one."], "on_the_method": {"known_error": "Twenty donors' levels were 0.13 eV from measured ones on average, but the eight deeper than 0.1 eV were 0.3 off and the worst 1.2."}}, "run_times": {"this_property": ["Our DFT code, r²SCAN single point, 2 runs (48 atoms): 13 s (8 k-points) and 27 s (32 k-points) on 16 vCPUs (AMD EPYC).", "Our DFT code, r²SCAN single point with band energies, 3 runs (48 atoms): from 16 s (8 k-points, bands at 7 k-points) to 35 s (8 k-points, bands at 40 k-points) on 16 vCPUs, summing to 72 s.", "Our DFT code, HSE06 single point (48 atoms, 4 k-points): 3.8 min on 32 vCPUs (Intel Xeon).", "Our DFT code, r²SCAN DFPT Γ-point phonons, permittivity and Born charges with their ground state (48 atoms, 18 k-points, further k-points of its own for the field's response): 13 min on 16 vCPUs (Intel Xeon).", "pydefect, finite-size charge corrections, 14 runs: 2 to 3 s each on 4 vCPUs, summing to 30 s.", "Its runs, timed or not, include those on the perfect crystal, and the semilocal search for the defect's structures."]}}